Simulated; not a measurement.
{"formula": "RbCeCoF6", "space_group": "Imma", "property": "Bader charges", "method": {"name": "r²SCAN+U (U = 1 eV on Ce and 2.3 eV on Co), with Bader's analysis of the density", "program": "our DFT code", "known_error": "In our tests on over 100 crystals, our DFT code's and VASP's mean charges of an element differed by 0.01 e in the median, and by about 0.3 e at most, in perchlorates, where our DFT code's match a calculation with all the electrons."}, "notes": ["A Bader charge is not an oxidation state: in a salt it's usually smaller, and in an alloy it also counts how the atoms share the space.", "Our own script averages the atoms' charges, and gives any maximum of the density on a bond between two like atoms of a non-metal or metalloid to those atoms.", "The remaining notes are on the crystal's structure and ground state.", "In our tests on five chlorides and bromides, the gap in r²SCAN with a U was up to 1.5 eV too narrow. We have tested no fluoride, whose gap may be several eV too narrow.", "r²SCAN+U can choose the wrong magnetic order, or give one to a crystal that really has none."], "caution": "The crystal's structure or ground state is in some doubt; see the notes after the results.", "structure": {"cell": {"a": 7.341, "b": 7.896, "c": 10.307}, "sites": [["Rb", "4e", 0, 0.25, 0.583], ["Ce", "4a", 0, 0, 0], ["Co", "4c", 0.25, 0.25, 0.25], ["F", "4e", 0, 0.25, 0.1577], ["F", "4e", 0, 0.25, 0.8778], ["F", "16j", 0.2251, 0.0645, 0.3839]], "relaxed_in": "r²SCAN+U (U = 1 eV on Ce and 2.3 eV on Co)", "starting_structure": "a calculated one from the Alexandria database"}, "values": {"mean_charges_e": {"Rb": 0.92, "Ce": 2.35, "Co": 1.53, "F": -0.8}, "mean_basin_volumes_Å3": {"Rb": 27.0, "Ce": 17.6, "Co": 9.7, "F": 15.5}}, "ground_state": {"method": "r²SCAN+U", "program": "our DFT code", "energy_above_hull_meV_per_atom": 85, "magnetic_order": "antiferromagnetic", "kind_of_order_is_decided_in_this_method": false}, "notes_on_the_results": {"notes": ["The remaining notes are on the crystal's structure and ground state.", "The magnetic order is undecided, since the lowest states are too close to rank with confidence."]}, "run_times": {"this_property": ["Our DFT code, r²SCAN+U single point with Bader charges (18 atoms, 5×5×5 k-mesh, spin-polarised): 2.5 min on 16 vCPUs (Intel Xeon)."]}}